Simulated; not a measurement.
{"formula": "HgMnF6", "space_group": "R-3", "property": "electric field gradients and quadrupole couplings", "method": {"name": "r²SCAN+U (U = 1.7 eV on Mn)", "program": "dft", "known_error": "These runs use the DFT code's usual PAW data, as the ground state did."}, "notes": ["The gradients are for atoms at rest. Vzz is the tensor's principal value of largest size. A coupling is the size of eQVzz/h, for the isotope's tabulated quadrupole moment Q (Stone, IAEA, INDC(NDS)-0833, 2021).", "Spin–orbit coupling is left out, which can move the gradients at and beside Hg. In our tests it moved some heavy elements' by next to nothing, and Bi's in Bi₂Se₃ by over half.", "We haven't compared a gradient at Hg with measurement, so the known error doesn't cover it.", "The gradients are those of the magnetic state, whose order, uneven filling of the orbitals or slight distortion can give a site a gradient or an asymmetry that the structure's symmetry forbids. Where it makes a site's atoms differ, the largest is given. An NQR line leaves out the hyperfine field of that order, which would split it.", "The remaining notes are on the crystal's structure and ground state.", "In our tests on five chlorides and bromides, the gap in r²SCAN with a U was up to 1.5 eV too narrow. We have tested no fluoride, whose gap may be several eV too narrow.", "r²SCAN+U can choose the wrong magnetic order, or give one to a crystal that really has none."], "values": {"sites": {"Hg": {"Vzz_1e21_V_per_m2": -1.32, "asymmetry": 0.0, "Vzz_axis": "along c", "isotope": "201Hg", "quadrupole_coupling_size_MHz": 12.4, "highest_NQR_line_MHz": 6.18}, "Mn": {"Vzz_1e21_V_per_m2": -0.188, "asymmetry": 0.0, "isotope": "55Mn", "quadrupole_coupling_size_MHz": 1.5, "highest_NQR_line_MHz": 0.451}, "F": {"Vzz_1e21_V_per_m2": 15.0, "asymmetry": 0.33}}}, "structure": {"cell": {"a": 5.084, "c": 14.238}, "sites": [["Hg", "3a", 0, 0, 0], ["Mn", "3b", 0, 0, 0.5], ["F", "18f", -0.0193, 0.2806, 0.5738]], "relaxed_in": "r²SCAN+U (U = 1.7 eV on Mn)", "starting_structure": "a calculated one, made by putting other elements into a structure from the Materials Project or the Crystallography Open Database and relaxing it with the learned potential PET-OMat"}, "ground_state": {"method": "r²SCAN+U", "program": "dft", "energy_above_hull_meV_per_atom": 0, "magnetic_order": "ferromagnetic"}, "run_times": {"this_property": ["r²SCAN+U single point with electric field gradients (8 atoms, 8×8×8 k-mesh, spin-polarised): 26 s on 4 vCPUs (Intel Xeon)."]}}